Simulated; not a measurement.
{"material": "amorphous Hf₈₄Al₈La₈ oxide", "family": "amorphous high-κ oxides", "design": {"base": "Hf", "second": "La", "second_percent": 8, "third": "Al", "third_percent": 8, "fourth": null, "fourth_percent": 0, "nitrogen": 0}, "nominal_atomic_percent": {"Al": 2.74, "Hf": 28.77, "La": 2.74, "O": 65.75}, "method": "The learned potential PET-MAD-S 1.6 cooled 6 melts of about 101 atoms (starting temperature 4300 to 4500 K) at 95 to 99 K/ps, with its pressure corrected to DFT's, to 45% of their starting temperature, and then to 300 K in a few ps. r²SCAN+rVV10 then relaxed each glass's atoms and volume at 0 K. Springs kept the hot anions from pairing. So fast a quench leaves more disorder than a real glass has, and the composition may really crystallise or unmix. VASP then calculated the cells in r²SCAN+rVV10 at one k-point, without spin. A cell counts as relaxed if no force is over 0.15 eV/Å. A learned potential proposes how the ions follow a strain or a field, and directions in which it slides are pinned. That can leave one cell's modulus a fifth too high. The moduli are Voigt's averages, an upper bound. Neighbours are counted within 1.32 times the cation's usual distance to its three nearest anions, and their means are over the cations. The mean bond length averages each kind of bond's median. The formation energy is from the elements' crystals and molecules, whose runs had their own cutoff and k-meshes, with no correction. The electrons' responses are plain r²SCAN's. The spectrum is of independent electrons on a finer mesh, with the empty bands raised by HSE06's shift. Tauc's line is fitted where α is 30,000 to 200,000 per cm, and no gap is given where it ends well below the cells' lowest transitions. The index is at 633 nm, from ε∞ in a finite field, with that spectrum's dispersion.", "check_against_measurements": {"summary": "Against measurements on dense films and bulk glasses of oxides and oxynitrides, this method's mean error, and its root-mean-square error in a change, were: density 1% low and 5% (45 cases); Young's modulus 18% low and 21% (29 cases); index 1% high and 3% (34 cases); dielectric constant κ 3% low and 37% (76 cases); Tauc gap 13% low and 23% (31 cases, and 1 with no value). Over amorphous materials of all sorts, they were 1% high and 2% for 50 bond lengths, and 1% high and 13% for 53 coordination numbers. No formation energy or thermal conductivity was compared.", "properties": {"density": {"bar": "met", "least_change_taken_as_resolved": "12%"}, "Young's modulus": {"bar": "missed, with an error in a change of 21% (23% among films), against a bar of 11% and 64% for predicting no change", "least_change_taken_as_resolved": "26%"}, "refractive index": {"bar": "missed, with an error in a change of 4.1% among films, against a bar of 3.5% and 19% for predicting no change", "least_change_taken_as_resolved": "7%"}, "dielectric constant κ": {"bar": "missed, with an error in a change of 37% (45% among films), against a bar of 15% and 90% for predicting no change", "least_change_taken_as_resolved": "57%"}, "Tauc gap": {"bar": "missed, with an error in a change of 23%, against a bar of 9% and 39% for predicting no change", "least_change_taken_as_resolved": "26%"}, "mean bond length": {"bar": "missed, with an error in a change of 2.7% among films, against a bar of 2% and 22% for predicting no change", "least_change_taken_as_resolved": "4%"}, "mean coordination number": {"bar": "missed, with an error in a change of 13% (15% among films), against a bar of 10% and 69% for predicting no change", "least_change_taken_as_resolved": "17%"}}}, "density_g_per_cm3": {"mean": 8.739, "standard_error": 0.115, "cells": 6}, "youngs_modulus_gpa": {"mean": 142.663, "standard_error": 7.413, "cells": 6}, "refractive_index": {"mean": 2.058, "standard_error": 0.019, "cells": 4}, "static_dielectric_constant": {"mean": 18.568, "standard_error": 0.959, "cells": 4}, "tauc_gap_ev": {"mean": 5.41, "standard_error": 0.064, "cells": 4}, "mean_coordination": {"mean": 6.271, "standard_error": 0.078, "cells": 6}, "mean_bond_length_angstrom": {"mean": 2.127, "standard_error": 0.006, "cells": 6}, "formation_energy_ev_per_atom": {"mean": -3.697, "standard_error": 0.006, "cells": 6}, "reuss_lower_bound_on_youngs_modulus_gpa": 131.745, "neighbours": {"Al": {"O": {"number": 4.706, "median_distance_angstrom": 1.812}}, "Hf": {"O": {"number": 6.306, "median_distance_angstrom": 2.104}}, "La": {"O": {"number": 7.471, "median_distance_angstrom": 2.526}}, "O": {"Al": {"number": 0.202, "median_distance_angstrom": 1.812}, "Hf": {"number": 2.748, "median_distance_angstrom": 2.104}, "La": {"number": 0.32, "median_distance_angstrom": 2.526}}}, "spectrum": {"note": "Near and below the gap it includes the defect states that so fast a quench leaves.", "photon_energy_ev": [4.4, 4.9, 5.4, 5.9, 6.4, 6.9, 7.4, 7.9, 8.4], "epsilon_2": [0.0, 0.003, 0.038, 0.312, 1.049, 2.377, 3.791, 4.774, 5.153]}, "notes_on_the_results": {"remarks": ["HSE06's highest filled and lowest empty levels at Γ, which may be a defect's, lie 4.84, 5.22, 5.05, 5.54 eV apart in the cells. It puts the six levels on each side of the gap 1.11 eV further apart, on average, than r²SCAN does.", "Tauc's line is fitted to the cells' mean r²SCAN spectrum of independent electrons, raised by that much, where α is 30,000 to 200,000 cm⁻¹. α first reaches 10,000 cm⁻¹ at 5.60 eV and 100,000 cm⁻¹ at 6.30 eV.", "The cells' own indices are 2.093, 2.086, 2.037, 2.016, and those cells' mean density is 8.753 g/cm³."]}, "run_times": ["melt and quench on the learned potential PET-MAD-S 1.6 (with VASP's single points, to correct its pressure), 6 runs (97 to 102 atoms): 6,976 to 9,475 s each on 4 vCPUs (AMD EPYC).", "r²SCAN+rVV10 relaxation in VASP, 6 runs (97 to 102 atoms): 514 to 1,126 s each on 16 vCPUs (AMD EPYC).", "r²SCAN response to a field in VASP, 4 runs (97 to 102 atoms): 1,814 to 3,745 s each on 16 vCPUs (AMD EPYC).", "r²SCAN+rVV10 force constants in VASP, 4 runs (97 to 102 atoms): 679 to 1,769 s each on 16 vCPUs (AMD EPYC).", "r²SCAN+rVV10 elastic constants in VASP, 6 runs (97 to 102 atoms): 1,556 to 3,986 s each on 16 vCPUs (AMD EPYC).", "HSE06 levels in VASP, 4 runs (97 to 102 atoms): 255 to 459 s each on 16 vCPUs (AMD EPYC).", "r²SCAN optical spectrum in VASP, 4 runs (97 to 102 atoms): 718 to 1,107 s each on 16 vCPUs (AMD EPYC)."]}